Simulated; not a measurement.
{"fragment": "SiH2CH3", "formula": "SiCH5", "covered_by": "(Cp)*, 3 in the cell, or 1.9 a nm²", "abbreviations": {"Cp": "cyclopentadienyl, C5H5"}, "face": "NiSi(111)", "about": "Part of a network of reactions for the thermal atomic layer deposition of NiSi on itself. The slab was cut from the crystal at rev-vdW-DF2's lattice (a = 5.156, b = 3.364, c = 5.600 Å), and is 8.2 Å thick, with its lowest 57% of atoms held and Ni and Si outermost. In rev-vdW-DF2 it had the lowest surface energy, by only 1 to 3%, of 39 endings of 9 low-index faces that aren't polar, each in its smallest cell, at chemical potentials midway between those of the film's equilibria with its two neighbouring solids. In rev-vdW-DF2's tests of this slab with Cl, CO and an adatom, a finer k-mesh than the energies' moved an energy of adsorption by up to 0.01 eV (0.8%), a wider cell (where the site was the same) by 0.009 eV (0.7%), and more held layers by 0.03 eV (2.3%), where the percentages are of those energies' mean size.", "method": "Plane-wave PAW DFT in our DFT code. rev-vdW-DF2 made the structures and vibrations, from starts that learned potentials proposed, and r²SCAN+rVV10, optB88-vdW and RPBE are single points on those structures. optB88-vdW is close kin to rev-vdW-DF2, so their agreement shows little. RPBE has no dispersion, so it binds large fragments too weakly, to the slab and to each other. A star marks what is adsorbed. Energies are electronic, with no zero-point energy unless they say so. PET-MAD ran with D3 dispersion. The slab is Ni56Si64, with its lowest 68 atoms held, in a cell of 1.54 nm² by 25 Å, with a dipole correction. Its k-mesh is 2×2 shifted for structures and 3×3 shifted for energies, which are extrapolated from a Gaussian smearing of 0.2 eV. Each energy had a search for lower electronic states. rev-vdW-DF2's also tested for a magnet, and the other methods have spin only where it found one. In a bond or a structure the slab's atoms are marked (s) and the layer's (l), and z is from the slab's highest atom under the layer alone. Atoms count as bonded within 1.22 times the sum of their covalent radii plus 0.1 Å, and hollows of different stacking aren't told apart. Wavenumbers are with the slab held still, so by the reduced mass the stretch of a bond to one of its atoms is too low, by up to about half where that atom is much the lighter. The layer is held still too, so the stretch of a heavy atom's bond to one of its light atoms can be several times too low. The layer's copies are spectators, and whatever the equation names is added to them. Every structure has that same count, which stay whole on the slab but are arranged anew, and its energy is taken against the layer alone, as its own search arranged it, which needn't be the lowest way. What is added can squeeze the spectators into the rest of a small cell, which can cost more than on a wide face at this coverage. Only a metal atom that is added, bare or in a complex, may bond to spectators, and not if one of its ligands is their like. Any other bond to one counts as another species, and so as another step. Whether such a layer would form, or last at a process's temperature, isn't tested here.", "the_layer_alone_in_rev-vdW-DF2": {"copies_by_their_bonds": {"C to 1 Si (×3)": 3}}, "known_errors": ["Against 9 binding energies of H, O and small molecules on Ru, Rh and Ir, derived from measurements, the mean absolute error was 0.33 eV (29% of the mean size) in rev-vdW-DF2, 0.49 (43%) in r²SCAN+rVV10, 0.33 (29%) in optB88-vdW and 0.29 (25%) in RPBE. In rev-vdW-DF2, all of them were too strong. RPBE's error is mostly that of NH₃ and two alkanes, which it binds too weakly or not at all. In rev-vdW-DF2, 7 differences between them of over 0.2 eV (0.61 on average) were 25% off, and 100% had the right sign. So rev-vdW-DF2 missed our pass mark (0.2 eV and 25%, with differences under 50% off and 85% right in sign). Trends between faces are barely tested. No measured case had a halogen, a precursor or a large ligand, or was on Mo or a compound.", "That check is of clean faces. Among spectators only two values were checked, water's binding among O on Ru and CO's barrier to burning among O on Rh (with 0.44 of a layer, against the measured 0.5), and the mean absolute error was 0.18 eV (20% of the mean size) in rev-vdW-DF2, 0.33 (37%) in r²SCAN+rVV10, 0.18 (21%) in optB88-vdW and 0.27 (30%) in RPBE. These are too few for a pass.", "A lower arrangement may exist. A fragment that is no step's reactant has seldom had such a start.", "Of 161 random states and tops on covered faces, a search twice as long from another seed found one lower by over 0.1 eV for 29 (18%), by 1.12 eV at most, and only a higher one for 25. It found one for 1 of the 2 that had none.", "In 14 random cases with no spin in the narrower cells, VASP's r²SCAN+rVV10 gave the saddles' heights over their two ends within 0.008 eV of this program's on average (1.0% of their mean size), and 0.04 eV at worst."], "search": "The learned potential PET-MAD relaxed 120 starts, and then 64 changes to the lowest. Some were set aside, as it bonded to a spectator (8 starts). Another learned potential relaxed the lowest again. DFT relaxed 4 of the proposed structures.", "reaction": "CH4(g) + SiH4(g) → SiH2CH3* + 1.5 H2(g)", "its_energy_eV": {"covered": {"rev-vdW-DF2": -0.73, "r²SCAN+rVV10": -0.78, "optB88-vdW": -0.84, "RPBE": -0.13, "range": "0.71 eV, 115% of their mean size (0.11 eV without RPBE)", "signs": "agree"}, "clean": {"rev-vdW-DF2": -0.72, "r²SCAN+rVV10": -0.8, "optB88-vdW": -0.75, "RPBE": -0.15}}, "rise_from_the_clean_face_eV": {"rev-vdW-DF2": 0.0, "r²SCAN+rVV10": 0.02, "optB88-vdW": -0.08, "RPBE": 0.02, "range": "0.10 eV, of values near zero (0.10 eV without RPBE)", "signs": "too near zero to tell"}, "in_rev-vdW-DF2": {"bonded": "Si to 1 Si", "bonded_on_the_clean_face": "Si to 1 Si", "bonds_to_the_slab_Å": {"Si5–Si(s)": [2.36]}, "own_bonds_Å": {"C1–H2": 1.1, "C1–H3": 1.1, "C1–H4": 1.1, "C1–Si5": 1.89, "Si5–H6": 1.5, "Si5–H7": 1.5}, "bader_charge_e": -0.01, "bader_charges_e": {"C1": -0.69, "H2": 0.01, "H3": 0.0, "H4": 0.01, "Si5": 1.99, "H6": -0.66, "H7": -0.67}, "work_function_eV": {"the_layer_alone": 3.72, "with_it": 3.88}, "wavenumbers_cm-1": "34 61 107 144 154 280 430 570 645 673 833 854 906 1223 1401 1408 2088 2109 2935 3009 3017", "to_the_nearest_spectators_Å": ["H6–H(l) 2.33", "H3–H(l) 2.57", "H2–H(l) 2.66"], "structure_Å": "C1 0.00 0.00 3.27; H2 -0.42 -0.97 2.94; H3 1.08 0.00 3.03; H4 -0.12 0.09 4.36; Si5 -0.87 1.41 2.36; H6 -0.33 2.72 2.87; H7 -2.33 1.40 2.68; Si(s) -0.48 1.19 0.04; H(l) 1.13 4.32 2.01; H(l) 2.43 -1.98 2.10; H(l) -1.69 -3.24 2.38"}, "notes": ["Some of the clean face's values are from a cell of another width."], "run_times": ["a search for a fragment's layers with the learned potential PET-MAD (200 atoms): 3,803 s on 16 vCPUs (AMD EPYC).", "anneals by molecular dynamics, and relaxations with a learned potential, and not DFT (150 atoms): 98 s on one shared H100.", "relaxations with a learned potential, and not DFT, 2 runs (150 to 157 atoms): 1 to 2 s each on one shared H100.", "rev-vdW-DF2 relaxation of a slab in our DFT code, 8 runs (150 to 157 atoms): 101 to 807 s each on 16 vCPUs (AMD EPYC, Intel Xeon).", "rev-vdW-DF2 single point on a slab in our DFT code, with a search for lower electronic states, 4 runs (150 to 157 atoms): 44 to 1,449 s each on 16 vCPUs (AMD EPYC, Intel Xeon).", "a search for a fragment's poses with the learned potential PET-MAD (127 atoms): 228 s on 16 vCPUs (AMD EPYC).", "a search for a fragment's poses among spectators with the learned potential PET-MAD (157 atoms): 944 s on 16 vCPUs (Intel Xeon).", "r²SCAN+rVV10 single point on a slab in our DFT code, with a search for lower electronic states, 2 runs (150 to 157 atoms): 278 to 283 s each on 16 vCPUs (AMD EPYC).", "optB88-vdW single point on a slab in our DFT code, with a search for lower electronic states, 2 runs (150 to 157 atoms): 99 to 192 s each on 16 vCPUs (AMD EPYC, Intel Xeon).", "RPBE single point on a slab in our DFT code, with a search for lower electronic states, 2 runs (150 to 157 atoms): 111 to 289 s each on 16 vCPUs (Intel Xeon).", "rev-vdW-DF2 force constants of an adsorbate by finite differences in our DFT code, 2 runs (157 atoms): 441 to 672 s each on 16 vCPUs (AMD EPYC)."]}